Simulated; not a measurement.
{"formula": "Ca3ZnIn2", "space_group": "Cmmm", "property": "relaxed structure and formation energy", "method": {"name": "r²SCAN", "program": "dft", "known_error": "On alloys and other crystals with few anions or none in our tests, it missed measured formation enthalpies by 0.05 eV per atom and volumes by 1.5% on average. Its competing phases and elements may have used any of our builds. Put on one zero, their energies agreed within 0.13 meV per atom in nine of ten, but about one magnetic run in fifty ended in another state."}, "notes": ["A learned potential took the relaxation's first steps, and DFT finished it. No distortion of lower symmetry was looked for, except any that an order of spins or orbitals brings, so the crystal may be unstable against one.", "The hull is built from a list of measured and predicted phases of these elements, in the same method. Most of those were relaxed by a learned potential and then loosely by DFT, which in a few left the potential's cell as it was.", "The states at the Fermi level are averaged over about 0.1 eV.", "A label such as Ca1 counts that element's sites, in the structure's order.", "The formation energy is relative to fcc Ca, hcp Zn and tetragonal In.", "Our list of phases has no other structure of this formula, so none was compared."], "structure": {"cell": {"a": 5.342, "b": 15.987, "c": 3.803}, "sites": [["Ca", "2a", 0, 0, 0], ["Ca", "4i", 0, 0.3408, 0], ["Zn", "2c", 0.5, 0, 0.5], ["In", "4j", 0, 0.1708, 0.5]], "relaxed_in": "r²SCAN", "before_relaxation": {"source": "a calculated one from the Alexandria database", "space_group": "Cmmm", "cell": {"a": 5.372, "b": 16.112, "c": 3.819}, "sites": [["Ca", "2a", 0, 0, 0], ["Ca", "4i", 0, 0.3413, 0], ["Zn", "2c", 0.5, 0, 0.5], ["In", "4j", 0, 0.1717, 0.5]]}}, "values": {"formation_energy_eV_per_atom": -0.463, "energy_above_hull_meV_per_atom": 26, "cohesive_energy_eV_per_atom": 2.55, "band_gap_eV": 0.0, "states_at_fermi_level_per_eV_per_atom": 0.51, "unenhanced_sommerfeld_coefficient_mJ_per_K2_per_mol_of_atoms": 1.2, "density_g_per_cm3": 4.25, "volume_Å3_per_atom": 27.06, "magnetic_order": "none", "dimensions_of_bonding": 3, "is_polar": false, "nearest_neighbours_Å": {"Ca–Zn": 3.18, "Ca–In": 3.28}, "neighbours": {"Ca1": "4 Zn at 3.28 Å, 4 In at 3.33 Å and 6 Ca (4 at 3.69 and 2 at 3.80 Å)", "Ca2": "2 Zn at 3.18 Å, 6 In (4 at 3.28 and 2 at 3.32 Å) and 4 Ca (2 at 3.69 and 2 at 3.80 Å)", "Zn": "8 Ca (4 at 3.18 and 4 at 3.28 Å) [cube]", "In": "8 Ca (4 at 3.28, 2 at 3.32 and 2 at 3.33 Å) and 2 In at 3.68 Å"}, "shortest_distances_of_other_pairs_Å": {"Zn–Zn": 3.8, "Zn–In": 3.82}, "lowest_mixture_of_other_formulas": [{"formula": "CaIn", "space_group": "I4/mmm", "share_of_atoms": 0.5, "formation_energy_eV_per_atom": -0.586, "structure_is_from": "the Materials Project"}, {"formula": "Ca2In", "space_group": "Pnma", "share_of_atoms": 0.25, "formation_energy_eV_per_atom": -0.468, "structure_is_from": "the Materials Project"}, {"formula": "CaZn2", "space_group": "Imma", "share_of_atoms": 0.25, "formation_energy_eV_per_atom": -0.318, "structure_is_from": "the Materials Project"}], "energy_above_that_mixture_meV_per_atom": 26}, "notes_on_the_results": {"notes": ["The relaxed crystal is itself among the listed phases, one from Alexandria.", "No moments survive from a start with parallel spins."]}, "run_times": {"relaxation_and_ground_state": ["The learned potential PET-MAD, first guess at the structure, which DFT may not use (6 atoms): 11 s on 4 vCPUs (AMD EPYC).", "r²SCAN single point, 4 runs (6 atoms): from 8 s (240 k-points, light settings) to 15 s (486 k-points) on 4 vCPUs (AMD EPYC), summing to 46 s.", "r²SCAN relaxation (6 atoms, 240 k-points, 6 steps): 23 s on 4 vCPUs (AMD EPYC).", "r²SCAN relaxation (6 atoms, 486 k-points, 5 steps): 11 s on 16 vCPUs (AMD EPYC).", "r²SCAN single point with band energies (6 atoms, 270 k-points, bands at 236 k-points): 9 s on 16 vCPUs (AMD EPYC).", "Together these used 11 vCPU-minutes."]}}